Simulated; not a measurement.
{"formula": "La2YRu", "space_group": "Cmcm", "property": "orbital make-up of the electronic states", "method": {"name": "r²SCAN, with Löwdin's projections of the states", "program": "our DFT code", "known_error": "In our tests on 61 crystals, our DFT code and VASP agreed within 0.05 eV on a centre and 1 point on a share nine times in ten, but another choice of orbitals often changes a share by 10 to 60% of itself, and typically moves a centre by 0.1 eV, or by 0.3 for an early metal's d and 0.7 for a metal's p."}, "notes": ["Our DFT code projects the states on free atoms' orbitals, made orthogonal by Löwdin's method, and our own script averages over energy, so counts and shares are approximate.", "A shell's centre is the mean energy of the middle 80% of its filled states, over all its element's atoms, and its marks are the means around their 10% and 90% points. Its count includes its share of the bonds, so a formally empty shell has one too.", "Energies are from the Fermi level, and states are counted down to −12 eV, or −17 for La 5d and Y 4d. A shell may have gaps between its marks, so its centre is a mean and needn't be a level. Weight in a distant band can pull a mark far out, and the centre too.", "Densities of states are of both spins, and are converged to about 5%, except beside narrow peaks and in dips. Those at the Fermi level are averaged over about 0.1 eV, so beside a steep edge they take in its tail.", "The rest of the states lies in shells that aren't named, such as most elements' outer s, or in no orbital, as between the atoms. Most metals' empty p shells aren't projected on, so their neighbours' counts and shares take in part of that weight.", "The d shells of La and Y are wide enough to take in part of the neighbours' states, so their weight in the filled states and at the Fermi level can be too high.", "The f shell of La is empty in the free atom, so its count is mixed in from other states, and its weight in the filled states and at the Fermi level depends much on the projection."], "structure": {"cell": {"a": 4.081, "b": 12.197, "c": 9.513}, "sites": [["La", "8f", 0, 0.1405, 0.0725], ["Y", "4c", 0, 0.4153, 0.25], ["Ru", "4c", 0, 0.7563, 0.25]], "relaxed_in": "r²SCAN", "starting_structure": "a calculated one from the Alexandria database"}, "values": {"filled_shells": {"La 5d": {"electrons_per_atom": 2.3, "centre_eV": -1.64, "lower_mark_eV": -2.8, "upper_mark_eV": -0.3}, "La 4f": {"electrons_per_atom": 0.2, "centre_eV": -1.44, "lower_mark_eV": -2.5, "upper_mark_eV": -0.2}, "Y 4d": {"electrons_per_atom": 1.8, "centre_eV": -1.51, "lower_mark_eV": -2.6, "upper_mark_eV": -0.3}, "Ru 4d": {"electrons_per_atom": 7.4, "centre_eV": -2.06, "lower_mark_eV": -2.6, "upper_mark_eV": -1.2}}, "states_at_the_fermi_level_per_eV_per_atom": 0.73, "mean_states_per_eV_per_atom_in_ranges_from_the_fermi_level": {"−1.5 to 0 eV": 0.8, "−0.3 to 0 eV": 0.81, "0 to 0.3 eV": 1.13, "0 to 1.5 eV": 1.43}, "shares_at_the_fermi_level_percent": {"La 5d": 48, "Y 4d": 20, "Ru 4d": 12, "La 4f": 5, "the rest": 15}, "states_at_the_fermi_level_per_eV_per_atom_of_its_element": {"La 5d": 0.7, "La 4f": 0.079, "Y 4d": 0.6, "Ru 4d": 0.34}}, "ground_state": {"method": "r²SCAN", "program": "our DFT code", "energy_above_hull_meV_per_atom": 89, "magnetic_order": "none"}, "notes_on_the_results": {"notes": ["Within 1.5 eV of the Fermi level the density of states, per eV and atom and averaged over about 0.1 eV, is highest (1.85) at +0.95 eV. Within 1.5 eV of the Fermi level it is lowest (0.66) at −1.35 eV."]}, "run_times": {"this_property": ["Our DFT code, r²SCAN single point with density of states (8 atoms, 324 k-points, 2,023-point k-mesh for the density of states): 57 s on 16 vCPUs (Intel Xeon)."]}}